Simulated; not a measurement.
{"formula": "CdInPSe", "space_group": "R3m", "property": "point defect", "of": {"defect": "Y on Cd's site"}, "method": {"name": "HSE06 supercell at one k-point, with the atoms held where r²SCAN+rVV10 left them after a search in PBEsol, and corrected for its size", "program": "VASP 6.6.1, with our DFT code for the band gap and the permittivities, and pydefect 0.10.1 for the correction"}, "notes": ["Charges from +1 to −1 were calculated, in a supercell of 48 atoms whose images lie 11.2 Å apart. There, at one mean-value k-point, away from Γ, VASP relaxed eleven defect structures with PBEsol, and then, with r²SCAN+rVV10, the best at each charge that the defect held. A relaxation stops, often at its first step in the second functional, once it is predicted to gain under 4 meV more in the first or 8 meV in the second, and that gain is counted. One that runs out of steps may have up to 50 meV left. The size correction (after Kumagai and Oba) uses a static permittivity of 11.3 to 11.4 by axis.", "Only the nearest neighbours are listed, so longer bonds may be left out.", "A shallow level's depth isn't the hybrid's own, since the model takes its mass and permittivity from the study in r²SCAN."], "caution": "Some of these results are doubtful; see the notes after them.", "structure": {"cell": {"a": 4.211, "c": 20.953}, "sites": [["Cd", "3a", 0, 0, 0], ["In", "3a", 0, 0, 0.4903], ["P", "3a", 0, 0, 0.1207], ["Se", "3a", 0, 0, 0.6165]], "relaxed_in": "r²SCAN+rVV10", "starting_structure": "a calculated one, made by putting other elements into a structure from the Materials Project or the Crystallography Open Database and relaxing it with the learned potential PET-OMat"}, "values": {"host_band_gap_eV": 1.36, "stable_charges": [1, 0], "transition_levels": [{"charges": "+1/0", "above_valence_band_eV": 1.35, "below_conduction_band_eV": 0.01, "kind": "shallow donor"}]}, "ground_state": {"method": "r²SCAN+rVV10", "program": "our DFT code", "energy_above_hull_meV_per_atom": 18, "magnetic_order": "none"}, "notes_on_the_results": {"notes": ["VASP then ran HSE06 on two of the defect's structures and on the perfect cell, with the atoms held. Those are the states that were stable in r²SCAN or might become so, and the hybrid hasn't tested any other charge. The valence-band top is the perfect cell's highest level, moved by r²SCAN's step from its k-point to the true top, and the gap of 1.4 eV is HSE06's by our DFT code.", "As the Fermi level rises through the gap, the defect's charge goes from +1 to 0. (+1/0) is shallow: no deeper state of its electron was found, and a hydrogen-like model with a calculated band mass of 0.098 free-electron masses binds it by roughly 0.01 eV. No negative state was found to be stable in the gap.", "Counting from the valence-band top, the study from r²SCAN+rVV10's energies, in the same gap, has (+1/0) shallow, about 0.01 eV from the conduction-band bottom by a hydrogen-like model.", "At a charge of +1, it has 1 P at 2.70 Å and 3 Se at 2.71 Å, where Cd had 1 P at 2.53 Å and 3 Se at 2.65 Å.", "In HSE06 some of the charge is in a band at a charge of 0, so that state is left out.", "At a charge of −1 the extra electrons spread widely from each of the search's usual starting structures that settled in PBEsol, whose conduction band lies too low. So four distorted starting structures were relaxed again at a k-point where that band lies 0.36 eV higher. The lowest structure that kept those electrons localised was relaxed in r²SCAN+rVV10 at the usual k-point, but gave no such state there. A DX centre isn't ruled out.", "These further numbers aren't settled. A state at a charge of 0 isn't counted, since some of the charge is in a band. If it is counted, then by HSE06's own states, at +1 and 0, (+1/0) lies 0.86 eV inside the conduction band. The energy of so spread an electron depends on the cell. At its one k-point, the perfect crystal's lowest empty level lies 1.11 eV above the conduction-band bottom, and the electron gains up to 0.10 eV by exchange with itself.", "The remaining notes are on the crystal's structure and ground state.", "At its size, the gap in r²SCAN+rVV10 is typically 20 to 40% too narrow, by our tests, and can be under half the real one."], "on_the_method": {"known_error": "Twenty donors' levels were 0.13 eV from measured ones on average, but the eight deeper than 0.1 eV were 0.3 off and the worst 1.2."}}, "run_times": {"this_property": ["Our DFT code, r²SCAN single point, 2 runs (4 atoms): 6 s (108 k-points) and 8 s (392 k-points) on 4 vCPUs (AMD EPYC).", "Our DFT code, r²SCAN single point with band energies, 5 runs (4 atoms): from 7 s (242 k-points, bands at 12 k-points) to 17 s (242 k-points, bands at 150 k-points) on 4 vCPUs (AMD EPYC), summing to 50 s.", "Our DFT code, HSE06 single point with band energies (4 atoms, 196 k-points, bands at 1 k-point): 36 s on 16 vCPUs (AMD EPYC).", "Our DFT code, r²SCAN DFPT Γ-point phonons, permittivity and Born charges with their ground state (4 atoms, 242 k-points, 1,323-point k-mesh for the density and further k-points of its own for the field's response): 41 s on 16 vCPUs (AMD EPYC).", "pydefect, finite-size charge corrections, 12 runs: 2 to 3 s each on 4 vCPUs, summing to 32 s.", "Its runs, timed or not, include those on the perfect crystal, and the semilocal search for the defect's structures."]}}